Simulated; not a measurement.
{"formula": "BaSe2", "space_group": "C2/c", "property": "pair of antisites", "of": {"defect": "Ba and Se on each other's sites", "ends_as": "another defect, in which an exchanged atom lies far from the site that it was given", "charge": 0}, "method": {"name": "r²SCAN+rVV10 supercell, relaxed in a fixed cell", "program": "dft", "known_error": "It wasn't checked against measurement; in our tests larger cells changed it by up to 0.52 eV, and may change it by more where the two atoms aren't neighbours or leave their sites."}, "notes": ["Two nearby atoms of unlike elements, from among Ba and Se, were exchanged in a supercell of 72 atoms that repeats every 14.4 Å, and all atoms were relaxed in the fixed cell.", "Only the neutral defect was calculated, though in a crystal with a gap a charged one may cost less."], "caution": "Some of these results are doubtful; see the notes after them.", "values": {"energy_to_exchange_two_nearby_atoms_eV": 3.38}, "structure": {"cell": {"a": 9.775, "b": 4.915, "c": 9.314, "beta": 117.87}, "sites": [["Ba", "4e", 0, 0.1279, 0.25], ["Se", "8f", 0.1567, 0.3711, 0.0271]], "relaxed_in": "r²SCAN+rVV10", "starting_structure": "a measured one from the Crystallography Open Database"}, "ground_state": {"method": "r²SCAN+rVV10", "program": "dft", "energy_above_hull_meV_per_atom": 11, "magnetic_order": "none"}, "notes_on_the_results": {"notes": ["The cheapest pair that stays exchanged is Ba–Se (3.26 Å), whose exchange takes 3.38 eV.", "The exchanged Se ends 1.5 Å and the exchanged Ba ends 2.0 Å from the site that it was given, so the energy is that of what the swap turns into, and not of a plain pair of antisites. The distances that shorten by 0.4 Å or more, to under 3.6 Å, are 1 Ba–Se from 4.42 to 3.11 Å, 1 Ba–Se from 4.73 to 3.17 Å, 1 Se–Se from 3.33 to 2.36 Å, 1 Ba–Se from 5.07 to 3.34 Å, 1 Ba–Se from 4.42 to 3.37 Å, 2 Ba–Se from 4.87 to 3.47 Å and 3 more, which may include new bonds. In all, 3 Se and 1 Ba move by 1.2 to 2.0 Å.", "The crystal's gap in r²SCAN+rVV10 is 1.03 eV, and the swap leaves no level deep in it, and no free electrons or holes. Its filled levels lie up to about 0.1 eV above the valence band.", "One Ba lies 7.7 Å away, about as far as the supercell reaches, yet its bond to one Se, which is 5.5 Å from the defect, goes from 3.33 to 3.49 Å. So the distortion may be that of the defect and its copies together, and a lone one's may differ. A learned potential (PET-OMat) finds that Ba–Se (3.26 Å) goes back, so DFT started that pair from the undistorted crystal. Also relaxed: Ba–Se (4.73 Å) from a pushed guess, 1.26 eV higher; Ba–Se (4.73 Å) from its first guess, 1.37 eV higher; Ba–Se (5.10 Å), 1.64 eV higher. Ba–Se (3.33 Å), Ba–Se (3.37 Å) and Ba–Se (4.84 Å) don't count, since on relaxing one of the two atoms goes back to its own site. But the exchange of Ba–Se (4.84 Å) then leaves another defect, with an atom of Se 1.6 Å from the nearest Se site. That takes only about 1.8 eV, on the relaxation's k-points and with no further check, so the crystal may disorder more easily than its swap suggests. Ba–Se (4.73 Å), which is much dearer, fails a check, so its own energy is unsure. Of the 43 atoms over 5.1 Å away, it moves 2 by more than the 0.5 Å that is allowed. The largest such move is Se's 0.76 Å, so the supercell may be too small for it, or the crystal unstable. The relaxation kept any symmetry that the pair has, which may be all that stops its atoms from going back.", "The remaining notes are on the crystal's structure and ground state.", "At its size, the gap in r²SCAN+rVV10 is typically 20 to 40% too narrow, by our tests, and can be under half the real one."]}, "run_times": {"this_property": ["The learned potential PET-OMat, relaxations of a supercell with an antisite pair, 2 runs (72 atoms, 3 defect positions): 41 s to 2.4 min each on 16 vCPUs (AMD EPYC).", "r²SCAN+rVV10 relaxation in a fixed cell, 9 runs (72 atoms, 4 k-points): from 99 s (11 steps) to 5.3 min (34 steps) on 16 vCPUs (AMD EPYC), summing to 29 min.", "r²SCAN+rVV10 single point, 17 runs (72 atoms): from 39 s (4 k-points, spin-polarised) to 71 s (8 k-points) on 16 vCPUs (AMD EPYC), summing to 16 min.", "r²SCAN+rVV10 single point, 2 runs (6 atoms): 6 s (48 k-points) and 8 s (96 k-points) on 4 vCPUs (AMD EPYC).", "Together these used 13 vCPU-hours.", "Its runs, timed or not, include those on the perfect crystal."]}}